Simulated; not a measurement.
{"what": "the Y 3d, O 1s and N 1s XPS lines at a defect", "defect": "Y in place of Al", "place": "3.6 Å from the electrode's outer plane at interface 1, in the amorphous Al₂O₃", "stack": "amorphous Al₂O₃ between TiN(001) electrodes with 5.2 more O per nm²", "series": ["XPS lines: Impurities in place of the oxide's cation at interface 1, in a stack of amorphous Al₂O₃ between TiN(001) electrodes with 5.2 more O per nm², by the element", "XPS lines: Y in place of the oxide's cation at the interface, for amorphous Al₂O₃ between electrodes, by the electrode"], "model": "The clean cell has 312 atoms and an area of 116 Å², with sides of 10.8 and 10.8 Å. It repeats the electrode and the oxide with no vacuum, so it's a shorted capacitor with two interfaces, whose outer planes of metal are 18.9 Å apart. The electrode is 5 atomic planes of rock-salt TiN(001). It has r²SCAN's lattice. The oxide has 6 O atoms beyond its formula for each interface. So thin a glass lies partly in layers along the electrodes. The learned potential PET-MAD melted the oxide and cooled it over 19 ps to its bulk's density, with springs that kept the electrode whole and the layers from mixing. r²SCAN took the lowest of 3 such stacks, tried 14 local disturbances on it (none of the last round lowered it by over 0.06 eV), and relaxed its atoms and period. It is one model, and a real interface has many structures. A barrier comes from a straight line through the oxide's inner potentials, extended towards the metal, though in a glass they can bend. ", "method": "XPS binding energies by ΔSCF in VASP 6.6.1, with plane waves to 420 eV and PAW potentials, in the meta-GGA r²SCAN, the meta-GGA LAK and the GGA PBEsol, each self-consistent. A binding energy is the total energy with one core electron taken from one atom, less the ground state's, with the atoms held. The valence electrons relax about the hole. The hole is spherical and has no spin, and the other core electrons are frozen, so there are no multiplets, spin–orbit splittings, satellites or widths. The structures were relaxed beforehand in our DFT code's r²SCAN. The runs have the one k-point (¼, ¼, 0), 0.2 eV of Gaussian smearing and no spin. The electron goes to the Fermi level, so the cell stays neutral. The hole's periodic images are removed by this study's own model of a Gaussian charge between grounded plates, with the oxide's calculated optical permittivity. The metal's electrons screen the hole, partly on its own atom, whose gain is counted in the bands within about 1 eV of the Fermi level. Holes are made only in the metal and within about 5.5 Å of it, since in so small a cell a further one and its images can pull the oxide's conduction band down to the Fermi level. The defect has the lowest form that a search found near its site, from starts that were built by rule or proposed by learned potentials. It's named as it was built, and its bonds show what it became. Only a few of the added and near atoms have a hole. Most near ones were picked for a bond to an added atom or for the largest change of their potential in our DFT code, so they aren't typical. The Fermi level sets its charge. Its own images are removed by that model too, with the static permittivity and a charge that is fitted to the far atoms' levels. The PAW files are Al_GW, N, O, Ti_sv and Y_sv. Where mixing didn't settle, a run went on by direct minimisation, and any error from FEXCP is that first try's.", "known_errors": "Against measurements, this study's HSE06 values (r²SCAN's at metals) were off on average by 0.32 eV (28.4%) in 55 shifts of atoms at interfaces or defects (with the right sign in 50 of the 51 of 0.3 eV or more), 0.33 eV (12.1%) in 16 shifts between layers (with the right sign in 16 of the 16 of 0.3 eV or more) and 0.42 eV (42% of a typical shift of 1 eV) in 38 lines counted from another element's or from a metal's Fermi level. Our marks are 25% with nine right signs in ten for each of the first two groups, and 0.5 eV for the third. By those, the first misses. Without GeO₂'s values, whose miss led us to change Ge's PAW file, the first group was 0.29 eV (26.6%) off, and the first misses. 49 more measured values have no calculated one. A measured peak's assignment to a bonding is itself often inferred, and some were measured on another shell, as Ga's and Ge's 3d. Of the shifts in the first two groups, O's 12 were 0.50 eV (32.1%) off. As a test of the frozen core, HSE06's shifts between gas molecules were set against all-electron ΔSCF in PySCF: Y 3d was, in one shift, 0.09 eV (8%) too large; O 1s was, on average over 15 shifts, 0.02 eV (1%) off; N 1s was, on average over 5 shifts, 0.07 eV (2%) off. The oxide's binding energies include this model's interface dipole, and are probably too high: against 18 measurements, such stacks' barriers for electrons in our DFT code's HSE06 were 0.8 eV off on average (25%) with oxidised interfaces and 1.3 eV (42%) with stoichiometric ones, mostly too low. In r²SCAN, in two stacks on Ru, a 4 × 4 mesh of k-points lowered the metal's line by 0.12 to 0.13 eV, which can be most of a metal atom's shift, and six of the oxide's by up to 0.06 eV (6% of a shift of 1 eV). In four stacks, twice the area moved eight of the oxide's lines by −0.07 to +0.12 eV. It raised most those whose hole draws part of an electron into the oxide, as happens where the barrier is low. ", "notes": ["With the defect, Y313 lies 2.0 Å from the site of Al175, on which it was put; 6 bonds beyond the defect's own atoms have formed or broken, so the changes include a rearrangement of the stack."], "conventions": "A shift is positive where the binding energy is higher, and counts from a layer's mean line in the clean stack: O 1s from that of the amorphous Al₂O₃ and N 1s from that of the electrode. A mean line is that of the layer's regular inner atoms, with their mean initial state and the mean screening of up to three of them. In the oxide they are those 3 to 5.5 Å from the metal, which screens them more than it would a thick film, and so unevenly that this zero is uncertain by a few tenths of an eV. A shift's initial-state part is that of the core's Kohn–Sham level in the ground state, and its final-state part is the rest, which comes from how the hole is screened. Each binding energy is calculated as a difference from the same line in a gas, and put on an absolute scale by the measured O 1s at 539.9 eV in H₂O (as given in Huang, J. Chem. Theory Comput., 20, 7990, 2024) and N 1s at 405.56 eV in NH₃ (as given in Huang, J. Chem. Theory Comput., 20, 7990, 2024). A shift uses no measured value. Bader charges are our DFT code's, in r²SCAN, without the hole. Atoms keep their numbers in the clean stack. A depth counts from the plane that divides two layers, which an interface's own atoms can lie on either side of. Added atoms follow the last. A change is an atom's binding energy with the defect, less its own in the clean stack. Places in Å count from the defect's centre, with z across the layers.", "mean_lines_of_the_clean_stack": [{"line": "N 1s", "layer": "electrode", "inner_atoms": 13, "of_which_a_hole_counts_in_the_mean": 1, "shift_eV": "the zero", "N 1s binding energy from the Fermi level, eV": {"r²SCAN": 397.29, "LAK": 397.24, "PBEsol": 397.5}, "standard_deviation_of_their_initial_state_shifts_in_PBEsol_eV": 0.02}, {"line": "O 1s", "layer": "amorphous Al₂O₃", "inner_atoms": 29, "of_which_a_hole_counts_in_the_mean": 3, "shift_eV": "the zero", "O 1s binding energy from the Fermi level, eV": {"r²SCAN": 530.75, "LAK": 530.79, "PBEsol": 530.82}, "standard_deviation_of_their_initial_state_shifts_in_PBEsol_eV": 0.58, "part of the line that is screening by the other layers, in the continuum model, eV": -0.48}], "the_same_atoms_in_the_clean_stack": [{"atom": "O150", "place": "3.9 Å into the amorphous Al₂O₃ from the electrode's outer plane at interface 1", "bonds_angstrom": {"Al175": 1.841, "Al212": 1.902, "Al224": 1.912}, "bond_angles_degrees": [95, 105, 127], "bader_charge": -1.69, "O 1s shift, eV": {"r²SCAN": -0.71, "LAK": -0.72, "PBEsol": -0.68}, "parts_of_PBEsol's_shift_eV": {"initial_state": -0.38, "final_state": -0.3}, "O 1s binding energy from the Fermi level, eV": {"r²SCAN": 530.05, "LAK": 530.07, "PBEsol": 530.15}, "its_gain_of_electrons_with_the_hole_in_r²SCAN": 0.0}, {"atom": "N113", "place": "in the electrode's outer plane at interface 1", "bonds_angstrom": {"Ti95": 2.046, "Ti117": 2.137, "Ti124": 2.17, "Ti118": 2.173, "Ti125": 2.205, "Al175": 2.339}, "bader_charge": -1.77, "N 1s shift, eV": {"r²SCAN": -0.87, "LAK": -0.9, "PBEsol": -0.82}, "parts_of_PBEsol's_shift_eV": {"initial_state": -0.74, "final_state": -0.08}, "N 1s binding energy from the Fermi level, eV": {"r²SCAN": 396.42, "LAK": 396.34, "PBEsol": 396.68}}], "with_the_defect": [{"place": "3.6 Å into the amorphous Al₂O₃ from the electrode's outer plane at interface 1", "new_bonds_angstrom": {"Al148–O290": 2.15, "O150–Y313": 2.26, "O164–Y313": 2.45, "O192–Y313": 2.42, "O223–Y313": 2.5, "O256–Y313": 2.71, "Al257–O310": 2.1, "O272–Y313": 2.2, "Al280–O297": 2.22, "O302–Y313": 2.41}, "broken_bonds_angstrom": {"Al186–O223": 2.93, "Al204–O263": 2.58, "Al235–O278": 2.66}, "atoms_with_a_hole": [{"atom": "Y313", "which": "added", "place": "3.6 Å into the amorphous Al₂O₃ from the electrode's outer plane at interface 1", "bonds_angstrom": {"O272": 2.197, "O150": 2.262, "O302": 2.415, "O192": 2.417, "O164": 2.448, "O223": 2.503, "O256": 2.706}, "bader_charge": 2.29, "Y 3d binding energy from the Fermi level, less that of gaseous YF₃ from the vacuum, eV": {"r²SCAN": -7.74, "LAK": -7.63, "PBEsol": -7.83}, "its_gain_of_electrons_with_the_hole_in_r²SCAN": 0.33}, {"atom": "O150", "which": "bonded to the added Y", "place": "4.2 Å into the amorphous Al₂O₃ from the electrode's outer plane at interface 1", "bonds_angstrom": {"Al212": 1.835, "Al224": 1.908, "Y313": 2.262}, "bond_angles_degrees": [101, 122, 124], "bader_charge": -1.62, "O 1s shift, eV": {"r²SCAN": -0.8, "LAK": -0.83, "PBEsol": -0.75}, "parts_of_PBEsol's_shift_eV": {"initial_state": -0.26, "final_state": -0.49}, "O 1s binding energy from the Fermi level, eV": {"r²SCAN": 529.95, "LAK": 529.96, "PBEsol": 530.08}, "its_gain_of_electrons_with_the_hole_in_r²SCAN": 0.0, "change_eV": {"r²SCAN": -0.1, "LAK": -0.11, "PBEsol": -0.07}, "parts_of_PBEsol's_change_eV": {"initial_state": 0.12, "final_state": -0.19}}, {"atom": "N113", "which": "4.0 Å from the defect's centre", "place": "in the electrode's outer plane at interface 1", "bonds_angstrom": {"Ti95": 2.04, "Ti117": 2.106, "Ti118": 2.136, "Ti124": 2.149, "Ti125": 2.163}, "bader_charge": -1.66, "N 1s shift, eV": {"r²SCAN": -0.99, "LAK": -1.02, "PBEsol": -0.94}, "parts_of_PBEsol's_shift_eV": {"initial_state": -0.84, "final_state": -0.1}, "N 1s binding energy from the Fermi level, eV": {"r²SCAN": 396.3, "LAK": 396.22, "PBEsol": 396.55}, "change_eV": {"r²SCAN": -0.12, "LAK": -0.13, "PBEsol": -0.13}, "parts_of_PBEsol's_change_eV": {"initial_state": -0.11, "final_state": -0.02}}], "near_atoms_angstrom": {"Y313": [0.0, 0.0, 0.0], "O272": [-0.99, 0.81, -1.79], "O150": [-0.84, -2.04, 0.52], "O302": [1.58, -0.82, -1.64], "O192": [-0.65, 0.83, 2.18], "O164": [-2.43, 0.2, 0.26], "O223": [1.07, 2.1, 0.84], "O256": [1.67, -0.83, 1.96], "Al252": [0.64, 0.01, 3.12], "Al224": [-2.71, -1.72, 0.32], "Al169": [-2.82, 0.49, -1.52], "Al262": [-2.45, 0.49, 2.17], "O255": [-2.54, -1.44, -1.67], "Al277": [2.86, -1.71, -0.81], "O207": [1.91, -2.86, 0.17], "Al238": [-0.1, 2.73, 2.13], "Al135": [2.0, 2.83, -0.48], "N113": [-0.41, -1.23, -3.78]}, "PBEsol's initial-state changes of the near atoms' lines, with no hole, eV": {"O272 1s": -0.07, "O150 1s": 0.12, "O302 1s": 0.01, "O192 1s": 0.87, "O164 1s": 0.57, "O223 1s": 0.31, "O256 1s": 1.1, "Al252 2p": 0.6, "Al224 2p": 0.19, "Al169 2p": 0.2, "Al262 2p": 0.22, "O255 1s": -0.03, "Al277 2p": 0.02, "O207 1s": 0.3, "Al238 2p": 0.68, "Al135 2p": -0.1}}], "agreement_of_the_functionals_on_the_changes": {"margin": 0.1, "all methods": {"on_each_atom's_sign": {"agree": 1, "disagree": 0, "too_close_to_tell": 1}, "on_each_pair's_order": {"agree": 0, "disagree": 0, "too_close_to_tell": 1}}, "LAK against r²SCAN": {"on_each_atom's_sign": {"agree": 1, "disagree": 0, "too_close_to_tell": 1}, "on_each_pair's_order": {"agree": 0, "disagree": 0, "too_close_to_tell": 1}, "mean_difference": -0.01, "mean_absolute_difference_as_percent_of_the_mean_size": 9.1, "mean_absolute_difference_in_changes_between_atoms_as_percent_of_their_mean_size": null}, "PBEsol against r²SCAN": {"on_each_atom's_sign": {"agree": 1, "disagree": 0, "too_close_to_tell": 1}, "on_each_pair's_order": {"agree": 0, "disagree": 0, "too_close_to_tell": 1}, "mean_difference": 0.01, "mean_absolute_difference_as_percent_of_the_mean_size": 18.2, "mean_absolute_difference_in_changes_between_atoms_as_percent_of_their_mean_size": null}}, "median minutes for one hole on 32 CPUs, with each functional starting from the last one's orbitals": {"PBEsol": 9.6, "r²SCAN": 7.7, "LAK": 5.0}, "run_times": ["single points of the ground state in VASP, in PBEsol, then r²SCAN, then LAK, 2 runs (312 atoms): 1,206 to 1,322 s each on 32 vCPUs (AMD EPYC).", "single points with a core hole in VASP, in PBEsol, then r²SCAN, then LAK, 9 runs (312 atoms): 962 to 2,296 s each on 32 vCPUs (AMD EPYC, Intel Xeon)."]}